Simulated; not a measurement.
{"material": "amorphous Hf₅₇Ti₂₃Y₂₀ oxide", "family": "amorphous high-κ oxides", "design": {"base": "Hf", "second": "Ti", "second_percent": 23, "third": "Y", "third_percent": 20, "fourth": null, "fourth_percent": 0, "nitrogen": 0}, "nominal_atomic_percent": {"Hf": 19.66, "O": 65.52, "Ti": 7.93, "Y": 6.9}, "method": "One cell of this glass, which learned potentials quenched from the melt and DFT then relaxed. One cell's values scatter about the glass's. Springs kept the hot anions from pairing. So fast a quench leaves more disorder than a real glass has, and the composition may really crystallise or unmix. VASP then calculated the cells in r²SCAN+rVV10 at one k-point, without spin. A cell counts as relaxed if no force is over 0.15 eV/Å. A learned potential proposes how the ions follow a strain or a field, and directions in which it slides are pinned. That can leave one cell's modulus a fifth too high. The moduli are Voigt's averages, an upper bound. Neighbours are counted within 1.32 times the cation's usual distance to its three nearest anions, and their means are over the cations. The mean bond length averages each kind of bond's median. The formation energy is from the elements' crystals and molecules, whose runs had their own cutoff and k-meshes, with no correction. The electrons' responses are plain r²SCAN's. The spectrum is of independent electrons on a finer mesh, with the empty bands raised by HSE06's shift. Tauc's line is fitted where α is 30,000 to 200,000 per cm, and no gap is given where it ends well below the cells' lowest transitions. The index is at 633 nm, from ε∞ in a finite field, with that spectrum's dispersion.", "check_against_measurements": {"summary": "Against measurements on dense films and bulk glasses of oxides and oxynitrides, this method's mean error, and its root-mean-square error in a change, were: density 1% low and 5% (45 cases); Young's modulus 18% low and 21% (29 cases); index 1% high and 3% (34 cases); dielectric constant κ 3% low and 37% (76 cases); Tauc gap 13% low and 23% (31 cases, and 1 with no value). Over amorphous materials of all sorts, they were 1% high and 2% for 50 bond lengths, and 1% high and 13% for 53 coordination numbers. No formation energy or thermal conductivity was compared.", "properties": {"density": {"bar": "met", "least_change_taken_as_resolved": "12%"}, "Young's modulus": {"bar": "missed, with an error in a change of 21% (23% among films), against a bar of 11% and 64% for predicting no change", "least_change_taken_as_resolved": "26%"}, "refractive index": {"bar": "missed, with an error in a change of 4.1% among films, against a bar of 3.5% and 19% for predicting no change", "least_change_taken_as_resolved": "7%"}, "dielectric constant κ": {"bar": "missed, with an error in a change of 37% (45% among films), against a bar of 15% and 90% for predicting no change", "least_change_taken_as_resolved": "57%"}, "Tauc gap": {"bar": "missed, with an error in a change of 23%, against a bar of 9% and 39% for predicting no change", "least_change_taken_as_resolved": "26%"}, "mean bond length": {"bar": "missed, with an error in a change of 2.7% among films, against a bar of 2% and 22% for predicting no change", "least_change_taken_as_resolved": "4%"}, "mean coordination number": {"bar": "missed, with an error in a change of 13% (15% among films), against a bar of 10% and 69% for predicting no change", "least_change_taken_as_resolved": "17%"}}}, "atoms_in_the_cell": {"Hf": 20, "O": 68, "Ti": 8, "Y": 8}, "density_g_per_cm3": 7.65, "youngs_modulus_gpa": 146.343, "mean_coordination": 6.583, "mean_bond_length_angstrom": 2.131, "formation_energy_ev_per_atom": -3.687, "bulk_modulus_gpa": 144.844, "shear_modulus_gpa": 54.95, "failures": [], "structure_from_the_learned_potential": {"cubic_cell_side_angstrom": 10.791, "positions_angstrom": {"Hf": [[3.055, 1.303, 6.861], [8.205, 6.609, 2.057], [5.139, 10.464, 0.233], [7.895, 1.703, 4.27], [5.08, 3.088, 9.712], [0.33, 0.109, 1.006], [10.362, 7.242, 10.538], [3.166, 2.022, 1.616], [8.213, 9.671, 2.513], [0.501, 2.206, 9.6], [2.249, 5.09, 0.828], [2.381, 3.644, 4.416], [9.776, 6.132, 4.906], [0.534, 9.841, 8.333], [4.958, 7.386, 2.682], [8.496, 9.479, 6.235], [2.728, 8.16, 0.196], [6.237, 0.73, 7.851], [8.248, 2.043, 0.396], [6.17, 6.864, 5.822]], "O": [[6.752, 3.341, 4.746], [1.239, 2.212, 5.579], [2.146, 5.907, 7.422], [9.312, 5.292, 0.804], [6.907, 3.802, 10.54], [1.255, 4.044, 10.146], [4.087, 7.251, 9.644], [5.875, 9.623, 9.216], [8.05, 6.663, 9.873], [7.975, 10.471, 7.847], [10.36, 2.128, 0.9], [3.803, 3.867, 0.551], [10.303, 0.366, 9.706], [2.978, 5.354, 5.048], [8.887, 2.856, 6.178], [1.681, 3.796, 2.297], [1.392, 9.241, 4.379], [8.898, 0.18, 1.019], [6.469, 2.785, 7.876], [1.847, 1.37, 0.157], [10.386, 9.866, 2.608], [8.824, 10.445, 4.52], [6.307, 6.059, 1.449], [3.501, 3.181, 6.245], [0.678, 3.356, 7.876], [9.306, 3.086, 9.713], [10.126, 5.811, 9.071], [9.436, 7.686, 6.307], [0.243, 4.299, 4.51], [4.002, 4.392, 8.657], [4.616, 10.621, 6.867], [3.38, 9.837, 10.071], [10.41, 5.265, 6.7], [4.641, 8.582, 1.061], [7.972, 4.851, 8.101], [4.808, 1.686, 0.453], [6.859, 0.353, 3.14], [1.978, 9.115, 1.93], [0.581, 6.859, 1.608], [7.053, 7.498, 7.702], [3.352, 6.529, 1.67], [0.776, 6.842, 4.279], [9.34, 7.745, 3.488], [1.576, 0.878, 8.161], [7.92, 5.757, 5.893], [5.634, 4.987, 6.622], [1.573, 6.512, 10.128], [4.089, 0.17, 2.256], [6.861, 9.542, 0.759], [4.016, 8.653, 3.977], [9.755, 8.415, 8.826], [0.777, 9.067, 10.507], [9.795, 1.977, 3.775], [6.804, 0.864, 5.858], [7.746, 2.798, 2.21], [8.704, 5.209, 3.393], [2.011, 8.85, 7.439], [3.985, 3.019, 3.272], [6.89, 8.124, 2.861], [6.666, 8.816, 5.471], [3.131, 0.409, 4.928], [10.403, 10.306, 6.634], [4.328, 7.175, 6.595], [6.948, 1.057, 9.96], [9.004, 8.201, 0.953], [1.596, 0.864, 2.706], [5.579, 6.006, 4.04], [4.345, 1.601, 8.549]], "Ti": [[10.591, 3.451, 6.183], [8.403, 4.729, 9.915], [2.75, 10.169, 3.299], [0.45, 8.127, 2.97], [3.809, 4.957, 6.954], [7.183, 3.882, 6.586], [8.636, 6.637, 7.78], [0.968, 5.141, 8.538]], "Y": [[5.37, 10.439, 4.683], [2.339, 7.523, 5.619], [4.098, 8.812, 8.13], [0.204, 0.357, 4.63], [6.044, 7.431, 10.351], [10.143, 3.693, 2.492], [5.937, 4.107, 2.88], [8.282, 9.843, 9.907]]}}, "structure_relaxed_by_dft": {"cubic_cell_side_angstrom": 10.768, "positions_angstrom": {"Hf": [[3.041, 1.313, 6.851], [8.181, 6.593, 2.046], [5.133, 10.446, 0.238], [7.885, 1.709, 4.241], [5.056, 3.087, 9.703], [0.337, 0.1, 1.004], [10.33, 7.209, 10.515], [3.155, 2.023, 1.615], [8.204, 9.642, 2.511], [0.496, 2.196, 9.585], [2.223, 5.089, 0.838], [2.372, 3.64, 4.415], [9.74, 6.121, 4.887], [0.535, 9.818, 8.317], [4.95, 7.369, 2.665], [8.475, 9.499, 6.209], [2.726, 8.145, 0.185], [6.236, 0.741, 7.832], [8.223, 2.03, 0.399], [6.159, 6.846, 5.817]], "O": [[6.716, 3.322, 4.747], [1.239, 2.204, 5.586], [2.118, 5.89, 7.374], [9.306, 5.281, 0.805], [6.886, 3.788, 10.526], [1.263, 4.022, 10.141], [4.06, 7.235, 9.607], [5.873, 9.578, 9.21], [8.065, 6.657, 9.881], [7.956, 10.441, 7.848], [10.335, 2.126, 0.888], [3.792, 3.868, 0.558], [10.272, 0.356, 9.685], [2.986, 5.354, 5.017], [8.864, 2.855, 6.155], [1.676, 3.779, 2.298], [1.388, 9.214, 4.358], [8.891, 0.179, 1.024], [6.453, 2.784, 7.865], [1.847, 1.355, 0.159], [10.371, 9.836, 2.606], [8.812, 10.441, 4.486], [6.282, 6.049, 1.437], [3.482, 3.188, 6.236], [0.675, 3.356, 7.871], [9.271, 3.066, 9.689], [10.106, 5.77, 9.05], [9.376, 7.686, 6.271], [0.25, 4.299, 4.509], [3.97, 4.385, 8.642], [4.614, 10.614, 6.843], [3.374, 9.83, 10.046], [10.351, 5.267, 6.685], [4.643, 8.561, 1.039], [7.943, 4.854, 8.097], [4.806, 1.693, 0.466], [6.839, 0.349, 3.125], [1.965, 9.099, 1.918], [0.608, 6.813, 1.594], [7.006, 7.436, 7.723], [3.352, 6.521, 1.66], [0.766, 6.829, 4.266], [9.318, 7.721, 3.47], [1.57, 0.869, 8.15], [7.895, 5.734, 5.872], [5.621, 4.977, 6.616], [1.567, 6.492, 10.084], [4.09, 0.167, 2.249], [6.859, 9.529, 0.77], [4.009, 8.633, 3.968], [9.736, 8.364, 8.79], [0.774, 9.041, 10.471], [9.791, 1.984, 3.764], [6.825, 0.847, 5.848], [7.73, 2.786, 2.216], [8.665, 5.192, 3.383], [2.007, 8.829, 7.418], [3.974, 3.006, 3.274], [6.88, 8.102, 2.855], [6.65, 8.794, 5.473], [3.109, 0.408, 4.92], [10.376, 10.285, 6.619], [4.314, 7.149, 6.593], [6.922, 1.045, 9.94], [9.008, 8.187, 0.962], [1.594, 0.858, 2.698], [5.572, 5.996, 4.031], [4.327, 1.605, 8.532]], "Ti": [[10.566, 3.457, 6.184], [8.383, 4.71, 9.891], [2.748, 10.153, 3.294], [0.457, 8.109, 2.95], [3.797, 4.966, 6.938], [7.165, 3.879, 6.565], [8.636, 6.643, 7.774], [0.989, 5.139, 8.547]], "Y": [[5.361, 10.414, 4.667], [2.34, 7.51, 5.594], [4.1, 8.812, 8.098], [0.221, 0.363, 4.621], [6.031, 7.409, 10.291], [10.127, 3.691, 2.476], [5.919, 4.1, 2.866], [8.268, 9.803, 9.894]]}}, "run_times": ["melt and quench on the learned potential PET-MAD-S 1.6 (with VASP's single points, to correct its pressure), 6 runs (96 to 104 atoms): 6,778 to 9,038 s each on 4 vCPUs (AMD EPYC).", "r²SCAN+rVV10 relaxation in VASP, 6 runs (96 to 104 atoms): 339 to 1,232 s each on 16 vCPUs (AMD EPYC, Intel Xeon).", "r²SCAN response to a field in VASP, 4 runs (96 to 104 atoms): 1,534 to 3,115 s each on 16 vCPUs (AMD EPYC).", "r²SCAN+rVV10 force constants in VASP, 4 runs (96 to 104 atoms): 428 to 1,932 s each on 16 vCPUs (AMD EPYC).", "r²SCAN+rVV10 elastic constants in VASP, 6 runs (96 to 104 atoms): 1,104 to 7,277 s each on 16 vCPUs (AMD EPYC).", "HSE06 levels in VASP, 4 runs (96 to 104 atoms): 208 to 398 s each on 16 vCPUs (AMD EPYC, Intel Xeon).", "r²SCAN optical spectrum in VASP, 4 runs (96 to 104 atoms): 723 to 995 s each on 16 vCPUs (AMD EPYC, Intel Xeon)."]}